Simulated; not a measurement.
{"material": "amorphous Y₀.₆Hf₀.₄O₁.₇ on Ge", "family": "amorphous insulators on silicon, germanium and other cubic channels", "design": {"channel": "Ge", "host": "Y", "guest": "Hf", "share": 0.4, "nitrogen": 0}, "what": "one cell of amorphous Y₀.₆Hf₀.₄O₁.₇", "formula": "Hf15Y22O63", "method": "Quenched from the melt with the learned potential PET-MAD, which also gave the vibrations, and relaxed with its cell in r²SCAN (our DFT code). The gap with vibrations is from one snapshot, so its difference from the gap at rest is noisy. A gap is at Γ. It passes over one filled level for every 20 anions, and up to as many empty ones that are spread over fewer than ten atoms. The optical permittivity is from r²SCAN in VASP.", "check_against_measurements": {"summary": "This method failed its check, against internal photoemission from one group on 12 channels and photoemission from seven groups on silicon. Between channels, a change in the insulator's conduction edge over the channel's valence edge was 0.68 eV off (root mean square), where 0.5 was allowed and predicting no change gives 0.70. A change of insulator was 0.69 eV off for electrons, against 0.64, and 0.87 for holes, against 0.92. Without silica, both were about twice as far off as predicting no change. Against internal photoemission, the conduction edges of insulators other than silica lay 0.5 eV too low on silicon, on average, and 0.5 eV too high on germanium. Barriers for holes were 0.7 eV too high on average, and Al₂O₃'s and HfO₂'s on silicon 0.9 to 2.3 eV too high. Nine of the alloy channels weren't compared, SiGe among them. The channel's gap, which the barrier for electrons subtracts, is unchecked, as are the density, the permittivity and the bonds.", "properties": {}}, "caveats": ["By our own rule, a cell is partly crystallised if its cations' strongest Bragg peak is over half a perfect crystal's. Glassy ones have 0.15 to 0.4 of it, and some lie between.", "The hybrid's gaps of these glasses can miss those of real films by about 2 eV either way. Silica's is 9.9 eV against a measured 8.9 (Afanas'ev and Stesmans, 2000)."], "quench_ps": 13.8, "partly_crystallised": false, "density_g_cm3": 6.726, "optical_permittivity_zz": 4.018, "gap_ev": {"r2scan": 4.445, "hse06": 5.444, "dielectric_dependent_pbe0": 6.178, "dielectric_dependent_pbe0_with_vibrations": 5.829}, "cations": {"Hf": {"anions_around": 5.933, "median_bond_angstrom": 2.103}, "Y": {"anions_around": 6.364, "median_bond_angstrom": 2.291}}, "largest_force_left_ev_angstrom": 0.039, "structure_from_learned_potential": {"lattice_angstrom": [[11.232, 0.0, 0.0], [0.0, 11.232, 0.0], [0.0, 0.0, 11.232]], "sites_fractional": [["O", 0.093, 0.9818, 0.9336], ["Hf", 0.9796, 0.6355, 0.2586], ["Y", 0.3069, 0.0968, 0.2246], ["O", 0.1247, 0.3027, 0.107], ["Hf", 0.4522, 0.8157, 0.114], ["O", 0.9282, 0.2372, 0.4245], ["O", 0.4722, 0.0924, 0.3124], ["Hf", 0.6366, 0.035, 0.2578], ["O", 0.6731, 0.1778, 0.8738], ["Y", 0.9211, 0.7813, 0.852], ["Y", 0.2703, 0.2849, 0.6978], ["O", 0.1309, 0.7238, 0.8736], ["O", 0.376, 0.5493, 0.5034], ["O", 0.9499, 0.2194, 0.9729], ["O", 0.6107, 0.858, 0.204], ["Y", 0.5829, 0.3529, 0.1677], ["O", 0.0939, 0.0416, 0.1741], ["O", 0.152, 0.6062, 0.6658], ["Y", 0.1142, 0.2084, 0.4362], ["O", 0.6604, 0.4654, 0.3251], ["O", 0.4989, 0.3375, 0.9735], ["Hf", 0.2252, 0.4348, 0.1719], ["O", 0.7891, 0.9114, 0.6107], ["O", 0.9527, 0.9407, 0.4337], ["O", 0.066, 0.3977, 0.7199], ["O", 0.559, 0.5487, 0.8346], ["O", 0.8153, 0.6898, 0.2231], ["O", 0.9629, 0.7783, 0.0475], ["O", 0.1089, 0.7747, 0.2492], ["Y", 0.9199, 0.3095, 0.7931], ["Y", 0.7833, 0.8384, 0.0873], ["Y", 0.538, 0.1538, 0.4912], ["O", 0.2082, 0.0239, 0.3887], ["O", 0.9107, 0.1308, 0.6909], ["O", 0.5855, 0.5328, 0.0792], ["O", 0.3751, 0.7197, 0.7327], ["Y", 0.5461, 0.7752, 0.8438], ["O", 0.347, 0.4599, 0.7731], ["Y", 0.8237, 0.091, 0.5007], ["O", 0.5063, 0.754, 0.4455], ["O", 0.9224, 0.4569, 0.2876], ["O", 0.1847, 0.1267, 0.5977], ["O", 0.6019, 0.6893, 0.6639], ["Y", 0.5874, 0.3142, 0.7546], ["Hf", 0.0774, 0.9341, 0.3107], ["O", 0.7385, 0.7176, 0.9263], ["Y", 0.7802, 0.1445, 0.0318], ["Y", 0.4758, 0.1279, 0.9466], ["Hf", 0.9034, 0.7865, 0.5485], ["O", 0.7645, 0.3488, 0.0826], ["Y", 0.1366, 0.5238, 0.8562], ["Y", 0.1448, 0.8307, 0.0433], ["O", 0.5973, 0.1499, 0.1168], ["Hf", 0.1238, 0.1481, 0.0037], ["O", 0.0234, 0.8501, 0.6845], ["O", 0.2529, 0.9425, 0.7239], ["Y", 0.3232, 0.6962, 0.383], ["Y", 0.7345, 0.0331, 0.7607], ["O", 0.7613, 0.4318, 0.7716], ["O", 0.2335, 0.8146, 0.5206], ["O", 0.2706, 0.4899, 0.0083], ["O", 0.8215, 0.9546, 0.9166], ["Y", 0.0457, 0.5038, 0.5502], ["Hf", 0.2034, 0.7678, 0.7078], ["O", 0.6785, 0.1803, 0.6208], ["O", 0.3055, 0.8983, 0.1602], ["Hf", 0.4478, 0.5682, 0.6663], ["O", 0.5854, 0.9185, 0.7243], ["Y", 0.7341, 0.5236, 0.9493], ["Hf", 0.7319, 0.5595, 0.6343], ["O", 0.4418, 0.6825, 0.2338], ["Hf", 0.2899, 0.9798, 0.5555], ["Hf", 0.3324, 0.3991, 0.4113], ["Hf", 0.4455, 0.5097, 0.966], ["O", 0.419, 0.7005, 0.9839], ["O", 0.7446, 0.71, 0.4875], ["O", 0.4595, 0.9821, 0.5419], ["O", 0.5836, 0.4563, 0.6108], ["Hf", 0.7993, 0.3696, 0.3821], ["O", 0.2368, 0.2717, 0.3048], ["O", 0.4008, 0.4077, 0.2374], ["Y", 0.9537, 0.3898, 0.0946], ["O", 0.302, 0.1361, 0.0377], ["O", 0.2139, 0.5289, 0.3306], ["O", 0.1813, 0.3687, 0.5154], ["O", 0.8411, 0.4549, 0.5323], ["Hf", 0.6074, 0.8503, 0.5557], ["O", 0.4017, 0.2826, 0.5256], ["O", 0.0767, 0.5443, 0.1365], ["O", 0.1497, 0.2018, 0.8366], ["O", 0.798, 0.0147, 0.1782], ["Y", 0.6293, 0.6628, 0.3128], ["O", 0.6677, 0.9849, 0.4302], ["O", 0.8771, 0.6628, 0.6868], ["Y", 0.077, 0.0397, 0.7456], ["O", 0.4318, 0.1983, 0.7673], ["O", 0.6957, 0.2121, 0.3558], ["O", 0.5186, 0.9258, 0.9803], ["O", 0.9928, 0.6673, 0.4383], ["O", 0.9458, 0.4824, 0.9253]]}, "structure_after_r2scan": {"lattice_angstrom": [[11.256, 0.277, -0.392], [0.277, 10.96, -0.189], [-0.392, -0.189, 11.312]], "sites_fractional": [["O", 0.0711, 0.9935, 0.9238], ["Hf", 0.0061, 0.6242, 0.2708], ["Y", 0.2855, 0.0558, 0.2447], ["O", 0.1545, 0.3042, 0.1284], ["Hf", 0.4559, 0.8016, 0.1104], ["O", 0.9301, 0.1736, 0.3753], ["O", 0.476, 0.0618, 0.2717], ["Hf", 0.6448, 0.0272, 0.249], ["O", 0.7178, 0.23, 0.8654], ["Y", 0.8795, 0.8067, 0.8156], ["Y", 0.2646, 0.303, 0.7158], ["O", 0.1989, 0.7559, 0.8984], ["O", 0.3642, 0.5669, 0.5112], ["O", 0.9573, 0.2283, 0.9821], ["O", 0.6307, 0.8424, 0.1846], ["Y", 0.5774, 0.3477, 0.1821], ["O", 0.0864, 0.0474, 0.1585], ["O", 0.1327, 0.6229, 0.7079], ["Y", 0.1129, 0.223, 0.4339], ["O", 0.6806, 0.4659, 0.3201], ["O", 0.4094, 0.3453, 0.0512], ["Hf", 0.2649, 0.4398, 0.1537], ["O", 0.7861, 0.9066, 0.6323], ["O", 0.9225, 0.9324, 0.4391], ["O", 0.0679, 0.4054, 0.7499], ["O", 0.561, 0.5123, 0.8182], ["O", 0.8362, 0.6523, 0.2061], ["O", 0.9732, 0.7459, 0.9741], ["O", 0.0169, 0.8132, 0.2195], ["Y", 0.9124, 0.3172, 0.8025], ["Y", 0.8181, 0.8108, 0.0884], ["Y", 0.5068, 0.1558, 0.4577], ["O", 0.1544, 0.0158, 0.3873], ["O", 0.8975, 0.1382, 0.688], ["O", 0.6014, 0.4748, 0.0455], ["O", 0.3917, 0.7341, 0.7304], ["Y", 0.5448, 0.8023, 0.8435], ["O", 0.3536, 0.4768, 0.7681], ["Y", 0.808, 0.0933, 0.5048], ["O", 0.5173, 0.7494, 0.4383], ["O", 0.966, 0.4409, 0.3057], ["O", 0.1717, 0.1443, 0.5979], ["O", 0.6164, 0.6938, 0.6681], ["Y", 0.5819, 0.3211, 0.7185], ["Hf", 0.9914, 0.986, 0.29], ["O", 0.7273, 0.7279, 0.9224], ["Y", 0.7946, 0.1443, 0.0338], ["Y", 0.449, 0.1366, 0.974], ["Hf", 0.9121, 0.7894, 0.5432], ["O", 0.8027, 0.309, 0.1649], ["Y", 0.0967, 0.5724, 0.8962], ["Y", 0.1275, 0.8512, 0.0487], ["O", 0.6131, 0.1474, 0.1041], ["Hf", 0.1285, 0.1498, 0.0055], ["O", 0.0247, 0.8558, 0.6855], ["O", 0.2508, 0.9555, 0.7162], ["Y", 0.3393, 0.7043, 0.3711], ["Y", 0.7192, 0.0584, 0.7589], ["O", 0.7677, 0.4449, 0.7435], ["O", 0.2415, 0.8055, 0.5195], ["O", 0.2669, 0.527, 0.0008], ["O", 0.7975, 0.9662, 0.9208], ["Y", 0.0352, 0.5113, 0.5853], ["Hf", 0.2155, 0.7744, 0.7272], ["O", 0.6502, 0.1691, 0.6035], ["O", 0.2992, 0.8515, 0.1833], ["Hf", 0.4607, 0.5777, 0.6645], ["O", 0.5736, 0.9382, 0.716], ["Y", 0.7289, 0.5304, 0.925], ["Hf", 0.7394, 0.5523, 0.6006], ["O", 0.4668, 0.6608, 0.2221], ["Hf", 0.2676, 0.9784, 0.5445], ["Hf", 0.3287, 0.4051, 0.4338], ["Hf", 0.4374, 0.4971, 0.945], ["O", 0.4598, 0.6817, 0.9773], ["O", 0.7516, 0.7114, 0.4804], ["O", 0.4344, 0.9876, 0.5129], ["O", 0.5871, 0.469, 0.5794], ["Hf", 0.8189, 0.3488, 0.3456], ["O", 0.29, 0.2178, 0.3719], ["O", 0.4125, 0.3902, 0.2809], ["Y", 0.9684, 0.3886, 0.109], ["O", 0.2943, 0.0934, 0.0604], ["O", 0.228, 0.5379, 0.3113], ["O", 0.1766, 0.3881, 0.5217], ["O", 0.8549, 0.4257, 0.5166], ["Hf", 0.6079, 0.8538, 0.5553], ["O", 0.4185, 0.3061, 0.5662], ["O", 0.0839, 0.5505, 0.1268], ["O", 0.1695, 0.1992, 0.848], ["O", 0.8251, 0.9996, 0.1888], ["Y", 0.6494, 0.6642, 0.3062], ["O", 0.661, 0.975, 0.4245], ["O", 0.8858, 0.6536, 0.6738], ["Y", 0.0766, 0.0508, 0.7401], ["O", 0.4416, 0.2323, 0.8097], ["O", 0.6836, 0.2003, 0.3508], ["O", 0.4876, 0.9303, 0.9858], ["O", 0.0087, 0.6648, 0.4484], ["O", 0.9208, 0.4753, 0.9418]]}, "run_times": ["r²SCAN and HSE06 on the channel's crystal in our DFT code (8 atoms): 44 s on 16 vCPUs (Intel Xeon).", "melt, quench and vibrations of the glass with PET-MAD, 6 runs (100 atoms): 817 to 2,435 s each on 4 vCPUs (AMD EPYC, Intel Xeon).", "r²SCAN relaxation of the glass in our DFT code, 6 runs (100 atoms): 162 to 617 s each on 16 vCPUs (AMD EPYC, Intel Xeon).", "levels of the glass in our DFT code, once with HSE06 and twice with dielectric-dependent PBE0, 6 runs (100 atoms): 438 to 1,400 s each on 16 vCPUs (AMD EPYC, Intel Xeon).", "melt and quench of the insulator on the channel with PET-MAD, 10 runs (220 atoms): 492 to 1,293 s each on 16 vCPUs (AMD EPYC, Intel Xeon).", "r²SCAN relaxation of the stack in our DFT code, 10 runs (220 atoms): 246 to 796 s each on 16 vCPUs (AMD EPYC, Intel Xeon)."]}